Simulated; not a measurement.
{"formula": "MgAl2O4", "space_group": "Fd-3m", "property": "a dopant's or impurity's charge states, levels and formation energy", "of": {"defect": "Rh on Mg's site"}, "series": ["Guests on Mg's site in MgAl2O4 (Fd-3m)", "Rh on Mg's site in different crystals"], "results": {"r²SCAN": {"method": {"name": "r²SCAN supercell at one k-point, searched from several starting structures in PBEsol, corrected for its size, and set against HSE06's band edges, with the energies of the states that are stable or nearly so from a larger supercell of 182 atoms", "program": "VASP 6.6.1 for the supercells and the alignment of the band edges, and our DFT code for the host's permittivities, gap in HSE06 and competing phases, with our own scripts for the search, the relaxations and the size correction", "known_error": "As it's run here, against 33 measured levels of 4d and 5d metals on a site (21 in Si or Ge), this method was 0.18 eV off on average, or 14% of the gap (35% at worst), and mostly too high, where guessing mid-gap is 26% off. Any that it didn't find in the gap (5) count as at its edge. That passed our mark. The tests of the method as it's run here weren't blind: the calculation, and our rules for which values count, were refined after results on those cases had been seen, though nothing was fitted to them. Formation energies were checked only for 8 interstitial 3d metals in Si, and were 0.43 eV (16%) from measured ones on average, and mostly too low.", "formation_energies": "They are VASP's, all lowered by 0.13 eV, which is our DFT code's difference from it on single points at a charge of 0, each with its own elements. That is because VASP's PAW files here are lighter."}, "values": {"host_band_gap_in_HSE06_eV": 7.18, "stable_charges": [3, 2, 1, 0, -1, -3], "further_charges_may_be_stable": true, "transition_levels": [{"charges": "+3/+2", "above_valence_band_eV": 0.83, "below_conduction_band_eV": 6.35}, {"charges": "+2/+1", "above_valence_band_eV": 1.6, "below_conduction_band_eV": 5.58}, {"charges": "+1/0", "above_valence_band_eV": 2.49, "below_conduction_band_eV": 4.69}, {"charges": "0/-1", "above_valence_band_eV": 5.48, "below_conduction_band_eV": 1.7}, {"charges": "-1/-3", "above_valence_band_eV": 6.71, "below_conduction_band_eV": 0.47}], "formation_energy_with_fermi_level_at_valence_band_top_eV": {"+3": -2.68, "+2": -1.85, "+1": -0.24, "0": 2.25, "-1": 7.73, "-2": 14.53, "-3": 21.16}, "formation_energy_with_fermi_level_in_mid_gap_eV": 2.25, "growth_for_these_energies": {"favours_the_defect": "most", "chemical_potentials_from_elements_at_0_K_eV": {"Rh": 0.0, "Mg": -4.68}, "in_equilibrium_with": ["elemental Rh", "solid AlRhO₃ from our own calculations", "solid Al₂O₃ from the Materials Project"]}, "unpaired_electrons": {"+3": 0, "+2": 1, "+1": 2, "0": 3, "-1": 2, "-3": 0}, "capture_of_a_carrier": {"charge_before": 1, "captures": "electron", "zero_phonon_line_eV": 4.69, "relaxation_energy_eV": 1.29, "mean_phonon_energy_meV": 77, "huang_rhys_factor": 16.6, "classical_barrier_to_nonradiative_capture_eV": 2.25, "emission_peak_if_radiative_eV": 3.4, "emission_width_at_300_K_eV": 0.78}}, "bader_charges": {"method": "Bader's partition of r²SCAN's density in our DFT code, on VASP's structures and spins, in units of e. They are usually much smaller than formal charges.", "by_the_cell's_charge": {"+3": {"guest": 1.71, "atom_that_it_replaces": 1.75, "nearest_neighbours": [{"element": "O", "count": 4, "mean_charge": -1.19, "in_the_perfect_crystal": -1.73}]}, "+2": {"guest": 1.54, "atom_that_it_replaces": 1.75, "nearest_neighbours": [{"element": "O", "count": 4, "mean_charge": -1.32, "in_the_perfect_crystal": -1.73}]}, "+1": {"guest": 1.34, "atom_that_it_replaces": 1.75, "nearest_neighbours": [{"element": "O", "count": 4, "mean_charge": -1.46, "in_the_perfect_crystal": -1.73}]}, "0": {"guest": 1.08, "atom_that_it_replaces": 1.75, "nearest_neighbours": [{"element": "O", "count": 4, "mean_charge": -1.58, "in_the_perfect_crystal": -1.73}]}, "−1": {"guest": 0.57, "atom_that_it_replaces": 1.75, "nearest_neighbours": [{"element": "O", "count": 4, "mean_charge": -1.65, "in_the_perfect_crystal": -1.73}]}, "−3": {"guest": -0.78, "atom_that_it_replaces": 1.75, "nearest_neighbours": [{"element": "Al", "count": 1, "mean_charge": 2.46, "in_the_perfect_crystal": 2.59}, {"element": "O", "count": 2, "mean_charge": -1.63, "in_the_perfect_crystal": -1.73}]}}}, "second_code": {"method": "Our DFT code repeated the stable states in r²SCAN as single points on VASP's structures and spins, with its own PAW files and its own energies of the elements. It then searched each for a lower electronic state, with the spin free and the atoms held. The structures, the band edges, any change in a larger supercell and any hydrogen-like estimate are taken from the first calculation, so those aren't checked.", "levels_above_valence_band": {"(+3/+2)": {"VASP_eV": 0.83, "dft_eV": 0.9, "difference_as_percent_of_the_gap": 1.0}, "(+2/+1)": {"VASP_eV": 1.6, "dft_eV": 1.63, "difference_as_percent_of_the_gap": 0.3}, "(+1/0)": {"VASP_eV": 2.49, "dft_eV": 2.49, "difference_as_percent_of_the_gap": 0.0}, "(0/−1)": {"VASP_eV": 5.48, "dft_eV": 5.44, "difference_as_percent_of_the_gap": -0.5}, "(−1/−3)": {"VASP_eV": 6.71, "dft_eV": 6.71, "difference_as_percent_of_the_gap": -0.1}}, "formation_energy_from_the_elements_in_mid_gap": {"VASP_eV": 7.06, "dft_eV": 6.93, "difference_as_percent": -1.8}, "search_by_charge": {"+3": "It found no state more than 0.05 eV lower.", "+2": "It found no state more than 0.05 eV lower.", "+1": "It found no state more than 0.05 eV lower.", "0": "It found no state more than 0.05 eV lower.", "−1": "It found no state more than 0.05 eV lower.", "−3": "It found no state more than 0.05 eV lower."}}, "g0w0": {"method": "Our DFT code ran G₀W₀ from r²SCAN, without spin–orbit coupling, on the host's own cell, with a k-mesh of 3×3×3, and on the defect's closed shells, with the supercell's 84 sites and one k-point. A closed shell's quasiparticle gives the level with the atoms held, and our own code corrects that for the cell's size, taking its charge as a point. VASP's energy of the relaxation that follows is added where an electron leaves, and subtracted where one arrives. A level that takes several electrons at once is the mean of its steps. These levels weren't converged in the cell's size or checked against measurements, and a d or f level can depend strongly on the functional from which G₀W₀ starts.", "host's_gap_eV": 8.76, "levels": {"(+3/+2)": {"r²SCAN's_level_as_percent_of_HSE06's_gap": 12, "G₀W₀'s_level_above_its_valence_band_eV": 1.2, "as_percent_of_its_gap": 14, "steps": [{"from_charge": 3, "to_charge": 2, "G₀W₀'s_level_with_the_atoms_held_eV": 2.16, "r²SCAN's_relaxation_energy_eV": 0.97, "change_in_a_larger_supercell_eV": 0.02}]}}}}, "HSE06": {"method": {"name": "HSE06 supercell at one k-point, with the atoms relaxed from where r²SCAN left them after a search in PBEsol, and also from where the other hybrid did, and corrected for its size, with r²SCAN's changes of energy in a larger supercell of 182 atoms", "program": "Our DFT code, after the semilocal runs in VASP 6.6.1, with our own scripts for the search, the relaxations and the size correction", "known_error": "As it's run here, against 33 measured levels of 4d and 5d metals on a site (21 in Si or Ge), this method was 0.12 eV off on average, or 10% of the gap (32% at worst), and mostly too high, where guessing mid-gap is 26% off. Any that it didn't find in the gap (6) count as at its edge. That passed our mark. The tests of the method as it's run here weren't blind: the calculation, and our rules for which values count, were refined after results on those cases had been seen, though nothing was fitted to them."}, "values": {"host_band_gap_eV": 7.18, "stable_charges": [3, 2, 1, 0, -1, -3], "further_charges_may_be_stable": true, "transition_levels": [{"charges": "+3/+2", "above_valence_band_eV": 0.6, "below_conduction_band_eV": 6.59}, {"charges": "+2/+1", "above_valence_band_eV": 1.34, "below_conduction_band_eV": 5.84}, {"charges": "+1/0", "above_valence_band_eV": 2.2, "below_conduction_band_eV": 4.99}, {"charges": "0/-1", "above_valence_band_eV": 5.33, "below_conduction_band_eV": 1.85}, {"charges": "-1/-3", "above_valence_band_eV": 6.71, "below_conduction_band_eV": 0.48}], "capture_of_a_carrier": {"charge_before": 1, "captures": "electron", "zero_phonon_line_eV": 4.99, "relaxation_energy_eV": 1.45, "mean_phonon_energy_meV": 81, "huang_rhys_factor": 18.0, "classical_barrier_to_nonradiative_capture_eV": 2.16, "emission_peak_if_radiative_eV": 3.54, "emission_width_at_300_K_eV": 0.84}}}, "DD-RSH-CAM": {"method": {"name": "DD-RSH-CAM supercell at one k-point, with the atoms relaxed from where r²SCAN left them after a search in PBEsol, and corrected for its size, with r²SCAN's changes of energy in a larger supercell of 182 atoms", "program": "Our DFT code, after the semilocal runs in VASP 6.6.1, with our own scripts for the search, the relaxations and the size correction", "known_error": "As it's run here, against 31 measured levels of 4d and 5d metals on a site (21 in Si or Ge), this method was 0.17 eV off on average, or 13% of the gap (32% at worst), and mostly too high, where guessing mid-gap is 25% off. Any that it didn't find in the gap (6) count as at its edge. That passed our mark. It gave no value for 2 more. The tests of the method as it's run here weren't blind: the calculation, and our rules for which values count, were refined after results on those cases had been seen, though nothing was fitted to them."}, "values": {"host_band_gap_eV": 9.23, "stable_charges": [3, 2, 1, 0, -1, -3], "further_charges_may_be_stable": true, "transition_levels": [{"charges": "+3/+2", "above_valence_band_eV": 1.6, "below_conduction_band_eV": 7.63}, {"charges": "+2/+1", "above_valence_band_eV": 2.14, "below_conduction_band_eV": 7.09}, {"charges": "+1/0", "above_valence_band_eV": 3.05, "below_conduction_band_eV": 6.18}, {"charges": "0/-1", "above_valence_band_eV": 6.87, "below_conduction_band_eV": 2.37}, {"charges": "-1/-3", "above_valence_band_eV": 8.56, "below_conduction_band_eV": 0.68}], "capture_of_a_carrier": {"charge_before": 1, "captures": "electron", "zero_phonon_line_eV": 6.18, "relaxation_energy_eV": 1.11, "mean_phonon_energy_meV": 95, "huang_rhys_factor": 11.8, "classical_barrier_to_nonradiative_capture_eV": 5.77, "emission_peak_if_radiative_eV": 5.07, "emission_width_at_300_K_eV": 0.78}}}}, "formation_energy_from_the_elements_in_mid_gap": {"about": "The guest comes from its element at 0 K, and any atom that it replaces returns to its own, so no compound limits their chemical potentials. The Fermi level is in the middle of HSE06's gap, and each method has its own lowest charge there. The elements have r²SCAN's structures and magnetic orders in each method, but for weak moments and moves worth under 0.05 eV, and any change that r²SCAN found in a larger supercell is added in each. Unless it's noted otherwise, the r²SCAN and rev-vdW-DF2 values are VASP's, shifted by our DFT code's difference from it on single points in r²SCAN. The HSE06 value comes from the same code and supercells as its levels, with no dispersion forces. The rev-vdW-DF2 value comes from single points in VASP on r²SCAN's structures and spins, at each charge within 0.5 eV of the lowest in r²SCAN. HSE06's and rev-vdW-DF2's formation energies haven't been checked against measurements. HSE06's value rests on elemental Rh, and a hybrid is poorly suited to a metal with partly filled d bands.", "r²SCAN": {"program": "VASP, shifted towards our DFT code", "charge": 0, "energy_eV": 6.93}, "HSE06": {"program": "our DFT code", "charge": 0, "energy_eV": 6.22, "by_charge_with_fermi_level_at_valence_band_top_eV": {"+3": 2.09, "+2": 2.69, "+1": 4.03, "0": 6.22, "−1": 11.56, "−3": 24.97}}, "rev-vdW-DF2": {"program": "VASP, shifted towards our DFT code", "charge": 0, "energy_eV": 7.47}, "agreement": {"on_the_sign": "they agree", "spread_eV": 1.25, "spread_as_percent_of_the_mean_size": 18}}, "explaining_quantities": {"about": "These are for the first supercell, and the charges that came out stable, except those whose energy is only an estimate. Each functional relaxes from the last one's structure, and stops once it's predicted to gain under 8 meV more (16 in r²SCAN, after its first step), so distances may be a few hundredths of an Å off its own minimum, or still the last one's. One k-point can split bonds that should be equal, by as much as 6% for a soft centre in a narrow gap, and so a splitting of that size doesn't show a real distortion. A guest's move off its site may be false too. Orbitals are Kohn–Sham ones at the supercell's one k-point, which misses the band edges, and count from that functional's own valence-band top with no correction for the cell's charge, so they aren't transition levels. The nearest atoms needn't all be bonded.", "host_band_edges_on_r²SCAN's_structure_with_the_mean_potentials_aligned": {"r²SCAN": {"valence_band_top_eV": 0.0, "conduction_band_bottom_eV": 6.2}, "HSE06": {"valence_band_top_eV": -0.86, "conduction_band_bottom_eV": 6.32}}, "host_static_permittivity_in_r²SCAN_principal_values": [8.0, 8.0, 8.0], "r²SCAN": {"moments_and_shares": "within VASP's atomic spheres", "by_charge": {"+3": {"no_atom_moved_in_this_functional": true, "nearest_atoms_Å": {"O": [1.85, 1.86, 1.86, 1.86]}, "guest_off_its_site_Å": 0.02, "largest_move_of_a_host_atom_Å": 0.11, "the_cell's_moment_μB": 0, "highest_filled_orbital": {"eV": -0.08, "percent_on_the_guest": 3}, "lowest_empty_orbital": {"eV": 1.19, "percent_on_the_guest": 57}}, "+2": {"no_atom_moved_in_this_functional": true, "nearest_atoms_Å": {"O": [1.9, 1.92, 1.92, 1.92]}, "guest_off_its_site_Å": 0.05, "largest_move_of_a_host_atom_Å": 0.12, "the_cell's_moment_μB": 1, "moment_on_the_guest_μB": 0.68, "highest_filled_orbital": {"eV": 0.87, "percent_on_the_guest": 55}, "lowest_empty_orbital": {"eV": 1.65, "percent_on_the_guest": 60}}, "+1": {"nearest_atoms_Å": {"O": [1.93, 1.93, 2.05, 2.06]}, "guest_off_its_site_Å": 0.19, "largest_move_of_a_host_atom_Å": 0.17, "the_cell's_moment_μB": 2, "moment_on_the_guest_μB": 1.46, "highest_filled_orbital": {"eV": 1.33, "percent_on_the_guest": 58}, "lowest_empty_orbital": {"eV": 2.16, "percent_on_the_guest": 64}}, "0": {"nearest_atoms_Å": {"O": [2.06, 2.06, 2.06, 2.06]}, "guest_off_its_site_Å": 0.01, "largest_move_of_a_host_atom_Å": 0.13, "the_cell's_moment_μB": 3, "moment_on_the_guest_μB": 2.29, "highest_filled_orbital": {"eV": 2.08, "percent_on_the_guest": 85}, "lowest_empty_orbital": {"eV": 4.24, "percent_on_the_guest": 82}}, "-1": {"nearest_atoms_Å": {"O": [2.09, 2.11, 2.17, 2.17]}, "guest_off_its_site_Å": 0.13, "largest_move_of_a_host_atom_Å": 0.25, "the_cell's_moment_μB": 2, "moment_on_the_guest_μB": 1.65, "highest_filled_orbital": {"eV": 4.58, "percent_on_the_guest": 86}, "lowest_empty_orbital": {"eV": 5.77, "percent_on_the_guest": 88}}, "-3": {"nearest_atoms_Å": {"O": [2.09, 2.58], "Al": [2.37]}, "guest_off_its_site_Å": 0.81, "largest_move_of_a_host_atom_Å": 1.09, "the_cell's_moment_μB": 0, "highest_filled_orbital": {"eV": 4.51, "percent_on_the_guest": 86}, "lowest_empty_orbital": {"eV": 7.1, "percent_on_the_guest": 9}}}}, "HSE06": {"moments_and_shares": "Hirshfeld's and Voronoi's, in our DFT code", "by_charge": {"+3": {"nearest_atoms_Å": {"O": [1.82, 1.83, 1.83, 1.83]}, "guest_off_its_site_Å": 0.01, "largest_move_of_a_host_atom_Å": 0.12, "the_cell's_moment_μB": 0, "highest_filled_orbital": {"eV": -0.08, "percent_on_the_guest": 3}, "lowest_empty_orbital": {"eV": 2.63, "percent_on_the_guest": 49}}, "+2": {"nearest_atoms_Å": {"O": [1.88, 1.89, 1.89, 1.9]}, "guest_off_its_site_Å": 0.05, "largest_move_of_a_host_atom_Å": 0.12, "the_cell's_moment_μB": 1, "moment_on_the_guest_μB": 0.67, "highest_filled_orbital": {"eV": 0.82, "percent_on_the_guest": 41}, "lowest_empty_orbital": {"eV": 3.03, "percent_on_the_guest": 53}}, "+1": {"nearest_atoms_Å": {"O": [1.91, 1.91, 2.03, 2.04]}, "guest_off_its_site_Å": 0.18, "largest_move_of_a_host_atom_Å": 0.16, "the_cell's_moment_μB": 2, "moment_on_the_guest_μB": 1.45, "highest_filled_orbital": {"eV": 1.2, "percent_on_the_guest": 45}, "lowest_empty_orbital": {"eV": 3.54, "percent_on_the_guest": 56}}, "0": {"nearest_atoms_Å": {"O": [2.05, 2.05, 2.05, 2.05]}, "guest_off_its_site_Å": 0.0, "largest_move_of_a_host_atom_Å": 0.11, "the_cell's_moment_μB": 3, "moment_on_the_guest_μB": 2.31, "highest_filled_orbital": {"eV": 1.74, "percent_on_the_guest": 73}, "lowest_empty_orbital": {"eV": 5.75, "percent_on_the_guest": 72}}, "-1": {"nearest_atoms_Å": {"O": [2.09, 2.1, 2.14, 2.14]}, "guest_off_its_site_Å": 0.11, "largest_move_of_a_host_atom_Å": 0.23, "the_cell's_moment_μB": 2, "moment_on_the_guest_μB": 1.65, "highest_filled_orbital": {"eV": 4.59, "percent_on_the_guest": 74}, "lowest_empty_orbital": {"eV": 7.4, "percent_on_the_guest": 72}}, "-3": {"nearest_atoms_Å": {"O": [2.06, 2.59], "Al": [2.37]}, "guest_off_its_site_Å": 0.81, "largest_move_of_a_host_atom_Å": 1.06, "the_cell's_moment_μB": 0, "highest_filled_orbital": {"eV": 4.59, "percent_on_the_guest": 61}, "lowest_empty_orbital": {"eV": 8.1, "percent_on_the_guest": 3}}}}, "DD-RSH-CAM": {"moments_and_shares": "Hirshfeld's and Voronoi's, in our DFT code", "nearest_atoms_of_the_replaced_atom_Å": {"O": [1.95, 1.95, 1.95, 1.95]}, "by_charge": {"+3": {"nearest_atoms_Å": {"O": [1.8, 1.81, 1.81, 1.81]}, "guest_off_its_site_Å": 0.0, "largest_move_of_a_host_atom_Å": 0.15, "the_cell's_moment_μB": 0, "highest_filled_orbital": {"eV": -0.1, "percent_on_the_guest": 1}, "lowest_empty_orbital": {"eV": 5.05, "percent_on_the_guest": 50}}, "+2": {"nearest_atoms_Å": {"O": [1.87, 1.87, 1.87, 1.92]}, "guest_off_its_site_Å": 0.07, "largest_move_of_a_host_atom_Å": 0.15, "the_cell's_moment_μB": 1, "moment_on_the_guest_μB": 0.71, "highest_filled_orbital": {"eV": 0.51, "percent_on_the_guest": 32}, "lowest_empty_orbital": {"eV": 5.32, "percent_on_the_guest": 54}}, "+1": {"nearest_atoms_Å": {"O": [1.99, 1.99, 1.99, 1.99]}, "guest_off_its_site_Å": 0.0, "largest_move_of_a_host_atom_Å": 0.06, "the_cell's_moment_μB": 4, "moment_on_the_guest_μB": 2.94, "highest_filled_orbital": {"eV": 0.35, "percent_on_the_guest": 41}, "lowest_empty_orbital": {"eV": 5.49, "percent_on_the_guest": 76}}, "0": {"nearest_atoms_Å": {"O": [2.06, 2.06, 2.06, 2.06]}, "guest_off_its_site_Å": 0.0, "largest_move_of_a_host_atom_Å": 0.11, "the_cell's_moment_μB": 3, "moment_on_the_guest_μB": 2.44, "highest_filled_orbital": {"eV": 1.36, "percent_on_the_guest": 69}, "lowest_empty_orbital": {"eV": 8.59, "percent_on_the_guest": 72}}, "-1": {"nearest_atoms_Å": {"O": [2.12, 2.12, 2.15, 2.15]}, "guest_off_its_site_Å": 0.09, "largest_move_of_a_host_atom_Å": 0.23, "the_cell's_moment_μB": 2, "moment_on_the_guest_μB": 1.73, "highest_filled_orbital": {"eV": 4.7, "percent_on_the_guest": 75}, "lowest_empty_orbital": {"eV": 10.04, "percent_on_the_guest": 4}}, "-3": {"nearest_atoms_Å": {"O": [2.06, 2.63], "Al": [2.38]}, "guest_off_its_site_Å": 0.83, "largest_move_of_a_host_atom_Å": 1.04, "the_cell's_moment_μB": 0, "highest_filled_orbital": {"eV": 5.17, "percent_on_the_guest": 50}, "lowest_empty_orbital": {"eV": 10.23, "percent_on_the_guest": 2}}}}}, "structure": {"host": {"relaxed_in": "r²SCAN", "relaxed_by": "our DFT code", "origin_choice": 2, "cell": {"a": 8.085}, "sites": [["Mg", "8a", 0.125, 0.125, 0.125], ["Al", "16d", 0.5, 0.5, 0.5], ["O", "32e", 0.2636, 0.2636, 0.2636]], "starting_structure": "a measured one from the Crystallography Open Database"}, "defect_in_r²SCAN": {"supercell_vectors_Å": [[-8.085, -4.042, 4.042], [-4.042, 4.042, 8.085], [-4.042, 8.085, -4.042]], "the_16_nearest_atoms_from_the_guest_by_charge_Å": {"+3": [["O", -1.06, 1.08, -1.06], ["O", 1.09, 1.07, 1.08], ["O", -1.04, -1.09, 1.1], ["O", 1.1, -1.09, -1.04], ["O", -3.11, -0.9, -0.87], ["O", -3.11, 0.88, 0.91], ["O", -0.87, -0.9, -3.12], ["O", 0.91, 0.88, -3.11], ["O", -0.88, 3.15, 0.9], ["O", 0.9, 3.15, -0.88], ["O", 0.9, -0.88, 3.16], ["O", 3.16, -0.88, 0.9], ["Al", -3.1, 0.99, -0.99], ["Al", -0.98, 0.99, -3.11], ["O", -0.88, -3.17, -0.88], ["O", -0.89, 0.91, 3.17]], "+2": [["O", -1.03, 1.21, -1.03], ["O", 1.11, -1.19, -1.01], ["O", -1.01, -1.19, 1.11], ["O", 1.08, 1.17, 1.08], ["O", -3.08, -0.88, -0.85], ["O", -0.85, -0.88, -3.08], ["O", -3.08, 0.89, 0.93], ["O", 0.93, 0.89, -3.09], ["Al", -3.06, 1.02, -0.96], ["Al", -0.96, 1.02, -3.06], ["Al", -3.06, -1.01, 1.03], ["Al", 1.03, -1.01, -3.06], ["O", 0.92, -0.87, 3.17], ["O", 3.17, -0.87, 0.92], ["O", -0.88, 0.9, 3.17], ["O", -0.87, -3.18, -0.87]], "+1": [["O", -1.22, 1.23, -0.86], ["O", 1.23, -1.22, -0.86], ["O", -1.14, -1.14, 1.26], ["O", 1.14, 1.15, 1.27], ["O", -0.88, -0.88, -2.9], ["O", 0.89, 0.89, -2.9], ["Al", -1.03, 1.03, -2.88], ["Al", 1.03, -1.02, -2.89], ["O", -3.16, -0.88, -0.71], ["O", -0.88, -3.15, -0.73], ["O", 3.16, 0.89, -0.72], ["O", 0.88, 3.16, -0.72], ["Al", -3.12, 1.04, -0.81], ["Al", 1.04, -3.11, -0.82], ["Al", 3.12, -1.03, -0.82], ["Al", -1.04, 3.12, -0.81]], "0": [["O", -1.2, -1.18, 1.19], ["O", 1.19, -1.18, -1.2], ["O", -1.19, 1.2, -1.19], ["O", 1.19, 1.2, 1.19], ["O", 0.89, -3.13, 0.89], ["O", -0.9, -3.13, -0.89], ["Al", -1.03, -3.05, 1.02], ["Al", 1.02, -3.05, -1.03], ["O", 3.13, 0.9, -0.89], ["O", -0.89, 0.9, 3.14], ["Al", -1.03, -1.02, 3.06], ["O", 3.14, -0.89, 0.9], ["Al", 3.06, -1.02, -1.03], ["Al", 3.06, 1.03, 1.02], ["Al", 1.02, 1.03, 3.06], ["O", 0.9, -0.89, 3.14]], "-1": [["O", 1.27, -1.07, -1.27], ["O", -1.29, -1.05, 1.29], ["O", 1.18, 1.35, 1.22], ["O", -1.22, 1.35, -1.18], ["Al", 1.02, -2.9, -1.02], ["O", -0.9, -2.99, -0.87], ["O", 0.88, -2.99, 0.91], ["Al", -1.05, -2.89, 1.05], ["Al", 3.06, -0.89, -1.02], ["O", 3.14, -0.77, 0.91], ["O", -0.9, -0.77, -3.15], ["Mg", -2.01, -1.84, -1.98], ["Al", 1.04, -0.9, -3.07], ["Al", -1.05, -0.89, 3.09], ["Mg", 1.98, -1.86, 2.01], ["O", 0.88, -0.77, 3.17]], "-3": [["O", -1.33, -0.54, -1.33], ["O", 1.43, 0.51, 1.43], ["Al", -0.64, 2.19, -0.64], ["O", -1.0, -1.94, 1.38], ["O", 1.38, -1.94, -1.0], ["Mg", -1.63, 1.13, 1.94], ["Mg", 1.94, 1.13, -1.63], ["O", -0.58, 2.62, 1.27], ["O", 1.28, 2.62, -0.58], ["Al", -0.81, 0.14, -2.89], ["Al", -2.89, 0.14, -0.81], ["Al", 1.29, 2.41, 1.29], ["O", -3.05, 0.06, 1.11], ["O", 1.11, 0.06, -3.05], ["O", -0.67, 0.15, 3.36], ["O", 3.36, 0.15, -0.68]]}}}, "notes": {"on all the methods": ["Charges from +3 to −3 were calculated, in a supercell of 84 atoms whose images lie 9.9 Å apart. There, at one mean-value k-point, away from Γ, VASP relaxed 81 defect structures with PBEsol, and then, with r²SCAN, the best at each charge that the defect held. A relaxation stops, often at its first step in the second functional, once it is predicted to gain under 4 meV more in the first or 8 meV in the second (16 after its first step), and that gain is counted. One that runs out of steps may have up to 50 meV left. The size correction (after Kumagai and Oba) uses a static permittivity of 8.0. Of the structures in PBEsol, 44 began from random distortions, at charges of +3, +2, +1, 0, −1, −2 and −3. Where PBEsol left other forms near the best there, the lowest few were relaxed in r²SCAN too. Last, six in PBEsol began from the best structure of a nearby charge. That stage found no clearly lower state that is counted.", "No charge more positive than +3 was calculated, though it may reach one, so a level may be missing, and the formation energy too high.", "Only the nearest neighbours are listed, so longer bonds may be left out.", "Every value leaves out spin–orbit coupling, which in r²SCAN hardly changes the host's gap.", "The host was relaxed with its symmetry kept. On a coarser k-mesh that both codes took, VASP's gap with the supercell's PAW files differs from our DFT code's in HSE06 by −0.018 eV (−0.3%), and in DD-RSH-CAM by −0.079 eV (−0.9%). The conduction-band bottom is set by our DFT code's gap, so depths below it from VASP's cells would change by as much against VASP's own.", "DD-RSH-CAM's share of exact exchange comes from the electronic permittivity in r²SCAN, and wasn't made self-consistent. Fitted to the screening in the random-phase approximation on r²SCAN's bands, its inverse range is 1.50 Å⁻¹.", "The search can still miss a lower structure. In 91 settled defects of a random sample, twelve further random starting structures at each charge that they held lowered the least energy at some Fermi level by over 0.1 eV in 11, in r²SCAN's first supercell. The median of those falls was 0.4 eV (17% of the gap), and the largest 1.9 eV. Counting unstable charges too, 27 of 424 states fell by over 0.1 eV. This record's values include no such further random structures.", "To scale any error here, 0.1 eV is 1.4% of this crystal's gap in HSE06. The tests and other runs of ours that the methods' notes cite mostly used earlier builds of the programs."], "on r²SCAN": ["Aligned by the mean electrostatic potential, HSE06's valence-band top lies 0.86 eV below r²SCAN's, and its conduction-band bottom 0.11 eV above r²SCAN's, whose gap is 6.20 eV with the supercell's settings. Unless it is said below, a deep level stays put while those edges move, so its depth changes by that edge's shift.", "With r²SCAN, VASP also relaxed the states that are stable or nearly so in a larger supercell, of 182 atoms whose images lie 12.8 Å apart, and corrected them likewise. That changed their energies by −0.01 eV at +3, +0.01 eV at +2, +0.02 eV at +1, −0.02 eV at 0, −0.05 eV at −1, +0.17 eV at −2 and +0.24 eV at −3. The results include those changes, while the structures and the relaxation that follows a capture are the first cell's. Any other charge takes the change of the nearest one that was repeated. Counting from the valence-band top, the first cell alone gave (+3/+2) at 0.82 eV; (+2/+1) at 1.59 eV; (+1/0) at 2.54 eV; (0/−1) at 5.51 eV; (−1/−3) at 6.57 eV. A still larger cell might move (−1/−3) by up to as much again, either way.", "The level (−1/−3) takes more than one electron at once, but there the charge −2 lies 0.08 eV higher, so near that a negative U isn't shown.", "At a charge of +1 the defect can capture an electron from the conduction-band bottom, which frees 4.69 eV. The atoms then move, by 2.5 amu^½ Å in mass-weighted distance, and give 1.29 eV to phonons, so the emission peaks at 3.40 eV. Of that relaxation, 0.44 eV is the correction for the cell's size, mostly for the ions' polarisation beyond it. The motion and its forces are only those within the cell. By the forces that set off that motion, the phonons' mean energy is 77 meV, and so the Huang–Rhys factor is 17. That makes the band 0.74 eV wide at half its height in the cold, and 0.78 eV at 300 K. The two states' parabolas cross 2.2 eV up, which is the classical barrier to capture without light. Any error in HSE06's gap passes into these energies. Stiff modes rule the phonons' mean energy, so the Huang–Rhys factor is a lower bound. This isn't the light of a transition within Rh's own d or f shells, which wasn't calculated. In our tests of an earlier version of this method in GaN, emission peaks were 0.15 to 0.9 eV too low, or 4 to 26% of its gap.", "Where Rh has a partly filled d or f shell, its levels are less sure, since r²SCAN misplaces such a shell.", "O₂ is taken as no richer than at 1000 K and 1 bar, and all else is at 0 K. With the Fermi level less than 0.92 eV above the valence-band top, or less than 0.13 eV below the conduction-band bottom, its energy is below zero, so it would form until it had pushed the Fermi level back.", "The size correction reaches 2.6 eV in the first supercell, so the energy at a charge of +3 and −3 is less sure. The level (+3/+2) lies inside r²SCAN's own valence band, and would leave the gap if it moved with that edge to HSE06's. Its structure at a charge of −3 isn't described here, and may differ by bonds that are broken or made. HSE06 often makes so wide a gap too narrow, by a few tenths of an eV or, in the widest, by over 2 eV, so levels may lie further from one edge or both than is given, and one just inside the true gap may be missed. The edges' error also passes into the formation energies of charged states, and of those with a shallow or localised carrier.", "The chemical potentials rest on energies at 0 K in r²SCAN, by our DFT code, of the elements, the host and any competing phases, each relaxed within its symmetry and searched for lower magnetic states in small cells. Those phases were picked from lists of known and predicted crystals by earlier calculations and learned potentials' estimates, so one may have been missed. Unmeasured cells that seem to be only the host with a little of the guest weren't counted.", "The potentials depend on a compound of which our lists have no measured structure. If it isn't really so stable, the defect would usually cost less."], "on HSE06": ["Our DFT code then relaxed the perfect cell and nine of the defect's structures in HSE06, on the same lattice. The perfect cell's atoms hardly moved. The valence-band top and the gap of 7.18 eV are HSE06's by our DFT code for the crystal's own cell, whose atoms were relaxed likewise, but on a k-mesh and with its symmetry kept. That hardly changed the gap.", "At each structure's end our DFT code searched for a lower electronic state, with the net spin free. The atoms were held in that search, so it can miss a state that is lower only once they have moved. For the states that count it found none more than 0.03 eV lower.", "At a charge of +1 the defect was also relaxed from the structure and spin that it has in DD-RSH-CAM, which gave no clearly lower state that it holds tightly.", "With r²SCAN, VASP also relaxed the states that are stable or nearly so in a larger supercell, of 182 atoms whose images lie 12.8 Å apart, and corrected them likewise. That changed their energies by −0.01 eV at +3, +0.01 eV at +2, +0.02 eV at +1, −0.02 eV at 0, −0.05 eV at −1, +0.17 eV at −2 and +0.24 eV at −3. HSE06 wasn't run in that cell, and its energies at those charges are given the same changes. A still larger cell might move a level by up to as much again, either way. Any other charge takes the change of the nearest one that was repeated.", "As the Fermi level rises through the gap, the defect's charge goes from +3 to +2, then +1, then 0, then −1, then −3. (+3/+2) lies 0.60 eV above the valence-band top and 6.59 eV below the conduction-band bottom. (+2/+1) lies 1.34 eV above the valence-band top and 5.84 eV below the conduction-band bottom. (+1/0) lies 2.20 eV above the valence-band top and 4.99 eV below the conduction-band bottom. (0/−1) lies 5.33 eV above the valence-band top and 1.85 eV below the conduction-band bottom. (−1/−3) lies 6.71 eV above the valence-band top and 0.48 eV below the conduction-band bottom. It takes more than one electron at once (negative U), and there the charge −2 lies 0.14 eV higher.", "Counting from the valence-band top, the study from r²SCAN's energies, in the same gap, has (+3/+2) at 0.83 eV; (+2/+1) at 1.60 eV; (+1/0) at 2.49 eV; (0/−1) at 5.48 eV; (−1/−3) at 6.72 eV.", "The defect's own relaxation in HSE06 gained 0.09 eV at +3, 0.04 eV at +2, 0.03 eV at +1, 0.01 eV at 0, 0.02 eV at −1, 0.02 eV at −2 and 0.02 eV at −3.", "At a charge of +1 the defect can capture an electron from the conduction-band bottom, which frees 4.99 eV. The atoms then move, by 2.5 amu^½ Å in mass-weighted distance, and give 1.45 eV to phonons, so the emission peaks at 3.54 eV. Of that relaxation, 0.45 eV is the correction for the cell's size, mostly for the ions' polarisation beyond it. The motion and its forces are only those within the cell. By the forces that set off that motion, the phonons' mean energy is 81 meV, and so the Huang–Rhys factor is 18. That makes the band 0.81 eV wide at half its height in the cold, and 0.84 eV at 300 K. The two states' parabolas cross 2.2 eV up, which is the classical barrier to capture without light. Any error in HSE06's gap passes into these energies. Stiff modes rule the phonons' mean energy, so the Huang–Rhys factor is a lower bound. This isn't the light of a transition within Rh's own d or f shells, which wasn't calculated. This hybrid's light, as it's calculated here, wasn't checked against measurement.", "Where Rh has a partly filled d or f shell, its levels are less sure, since its starting structures and spins come from semilocal functionals, and a hybrid too can misplace such a shell.", "HSE06 often makes so wide a gap too narrow, by a few tenths of an eV or, in the widest, by over 2 eV, so levels may lie further from one edge or both than is given, and one just inside the true gap may be missed."], "on DD-RSH-CAM": ["Our DFT code then relaxed the perfect cell and eight of the defect's structures in DD-RSH-CAM, on the same lattice. The perfect cell's atoms moved by up to 0.01 Å, which gained 0.05 eV, and the defect's structures were given the same moves beforehand. The valence-band top and the gap of 9.24 eV are DD-RSH-CAM's by our DFT code for the crystal's own cell, whose atoms were relaxed likewise, but on a k-mesh and with its symmetry kept. That narrowed the gap by 0.02 eV. DD-RSH-CAM's share of exact exchange falls from 100% at short range to 34% at long range, which is the inverse of the crystal's electronic permittivity, and is half way between at 0.3 Å.", "At each structure's end our DFT code searched for a lower electronic state, with the net spin free. The atoms were held in that search, so it can miss a state that is lower only once they have moved. For the states that count it found none more than 0.03 eV lower.", "With r²SCAN, VASP also relaxed the states that are stable or nearly so in a larger supercell, of 182 atoms whose images lie 12.8 Å apart, and corrected them likewise. That changed their energies by −0.01 eV at +3, +0.01 eV at +2, +0.02 eV at +1, −0.02 eV at 0, −0.05 eV at −1, +0.17 eV at −2 and +0.24 eV at −3. DD-RSH-CAM wasn't run in that cell, and its energies at those charges are given the same changes. A still larger cell might move a level by up to as much again, either way. Any other charge takes the change of the nearest one that was repeated.", "As the Fermi level rises through the gap, the defect's charge goes from +3 to +2, then +1, then 0, then −1, then −3. (+3/+2) lies 1.60 eV above the valence-band top and 7.63 eV below the conduction-band bottom. (+2/+1) lies 2.14 eV above the valence-band top and 7.09 eV below the conduction-band bottom. (+1/0) lies 3.05 eV above the valence-band top and 6.18 eV below the conduction-band bottom. (0/−1) lies 6.87 eV above the valence-band top and 2.37 eV below the conduction-band bottom. (−1/−3) lies 8.56 eV above the valence-band top and 0.68 eV below the conduction-band bottom. It takes more than one electron at once (negative U), and there the charge −2 lies 0.37 eV higher.", "Counting from the valence-band top, the study from r²SCAN's energies, in HSE06's gap of 7.2 eV, has (+3/+2) at 0.83 eV; (+2/+1) at 1.60 eV; (+1/0) at 2.49 eV; (0/−1) at 5.48 eV; (−1/−3) at 6.72 eV. That puts (+3/+2) 6.35 eV, (+2/+1) 5.58 eV, (+1/0) 4.69 eV, (0/−1) 1.70 eV and (−1/−3) 0.47 eV below HSE06's conduction-band bottom.", "At a charge of +1, with four unpaired electrons and 73% of the atoms' spin on one Rh, it has 4 O at 1.99 Å, where Mg had 4 O at 1.95 Å. At a charge of +2, with one unpaired electron and 70% of the atoms' spin on one Rh, it has 4 O at 1.87 to 1.92 Å, where Mg had 4 O at 1.95 Å. At a charge of 0, with three unpaired electrons and 82% of the atoms' spin on one Rh, it has 4 O at 2.06 Å, where Mg had 4 O at 1.95 Å. At a charge of +3, it has 4 O at 1.80 Å, where Mg had 4 O at 1.95 Å. At a charge of −1, with two unpaired electrons and 86% of the atoms' spin on one Rh, it has 4 O at 2.12 to 2.15 Å, where Mg had 4 O at 1.95 Å.", "The defect's own relaxation in DD-RSH-CAM gained 0.29 eV at +3, 0.19 eV at +2, 0.04 eV at +1, 0.02 eV at 0, 0.03 eV at −1, 0.07 eV at −2 and 0.05 eV at −3.", "At a charge of +1 the defect can capture an electron from the conduction-band bottom, which frees 6.18 eV. The atoms then move, by 0.9 amu^½ Å in mass-weighted distance, and give 1.11 eV to phonons, so the emission peaks at 5.07 eV. Of that relaxation, 0.47 eV is the correction for the cell's size, mostly for the ions' polarisation beyond it. The motion and its forces are only those within the cell. By the forces that set off that motion, the phonons' mean energy is 95 meV, and so the Huang–Rhys factor is 12. That makes the band 0.76 eV wide at half its height in the cold, and 0.78 eV at 300 K. The two states' parabolas cross 5.8 eV up, which is the classical barrier to capture without light. Any error in DD-RSH-CAM's gap passes into these energies. Stiff modes rule the phonons' mean energy, so the Huang–Rhys factor is a lower bound. This isn't the light of a transition within Rh's own d or f shells, which wasn't calculated. This hybrid's light, as it's calculated here, wasn't checked against measurement.", "Where Rh has a partly filled d or f shell, its levels are less sure, since its starting structures and spins come from semilocal functionals, and a hybrid too can misplace such a shell.", "In our tests on oxides of Zn, Cd or main-group metals, DD-RSH-CAM's gap was usually wider than the measured one, in nine of them by 0.7 eV on average. So this gap may be too wide, and levels may lie nearer one edge or both than is given."]}, "run_times": ["HSE06 single point, with a search for lower states, in our DFT code, 2 runs (84 atoms): 163 to 293 s each on 8 vCPUs (AMD EPYC).", "HSE06 relaxation, with a search for lower states, in our DFT code, 10 runs (84 atoms): 75 to 5,273 s each on 8 vCPUs (AMD EPYC, Intel Xeon).", "HSE06 band edges of the host in our DFT code (14 atoms): 12 s on 16 vCPUs (AMD EPYC).", "HSE06 relaxation of the host's own cell in our DFT code (14 atoms): 20 s on 8 vCPUs (AMD EPYC).", "HSE06 band edges of the host in our DFT code (14 atoms): 80 s on 8 vCPUs (Intel Xeon).", "DD-RSH-CAM single point, with a search for lower states, in our DFT code, 2 runs (84 atoms): 335 to 449 s each on 8 vCPUs (AMD EPYC).", "DD-RSH-CAM relaxation, with a search for lower states, in our DFT code, 9 runs (84 atoms): 305 to 5,060 s each on 8 vCPUs (AMD EPYC, Intel Xeon).", "DD-RSH-CAM band edges of the host in our DFT code (14 atoms): 18 s on 16 vCPUs (AMD EPYC).", "DD-RSH-CAM relaxation of the host's own cell in our DFT code (14 atoms): 108 s on 8 vCPUs (Intel Xeon).", "DD-RSH-CAM band edges of the host in our DFT code (14 atoms): 52 s on 8 vCPUs (AMD EPYC).", "HSE06 single point of a reference in our DFT code, 2 runs (1 to 2 atoms): 18 to 24 s each on 8 vCPUs (AMD EPYC).", "r²SCAN single point, with a search for lower states, in our DFT code, 7 runs (84 atoms): 34 to 352 s each on 8 vCPUs (AMD EPYC, Intel Xeon).", "r²SCAN single point of a reference in our DFT code, 2 runs (1 to 2 atoms): 3 to 4 s each on 8 vCPUs (AMD EPYC).", "G₀W₀ of the host in our DFT code (14 atoms): 7 s on 16 vCPUs (AMD EPYC).", "G₀W₀ of a doped supercell in our DFT code (84 atoms): 44 s on 16 vCPUs (AMD EPYC)."]}